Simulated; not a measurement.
{"formula": "VCr2Ni9", "space_group": "P4/mmm", "property": "plasma frequency and Fermi velocity", "method": {"name": "r²SCAN", "program": "The DFT code and BoltzTraP2 26.3.1", "known_error": "In our tests on 28 metals, its plasma frequencies missed the measured ones by 13% in the median and were mostly too high, most of all in the magnets Fe and FeSn, at 1.7 and 2.6 times the measured."}, "notes": ["BoltzTraP2 interpolated the bands from 2464 irreducible k-points. The sums over the Fermi surface are at 300 K, without spin–orbit coupling. The plasma frequency is Drude's, unscreened. All electrons are taken to have one mean free path λ, which isn't calculated. Correlations that make electrons heavier are left out.", "These are the figures of the magnetic order that is given, and can change much with that order.", "The remaining notes are on the crystal's structure and ground state.", "r²SCAN puts the magnetic metals Cr, Fe and Co too low in energy beside many of their compounds, so one that has been made can seem unstable, most of all where that element is among its competing phases.", "r²SCAN can give a metal moments that are too large, or that the real one lacks, and can choose the wrong order."], "values": {"plasma_frequency_eV": 3.02, "rms_fermi_velocity_1e5_m_per_s": 2.52, "resistivity_times_mean_free_path_1e-16_ohm_m2": 16.7, "lowest_plasma_frequency_eV": 2.13, "highest_plasma_frequency_eV": 3.38, "resistivity_times_mean_free_path_along_best_axis_1e-16_ohm_m2": 13.5, "resistivity_times_mean_free_path_along_worst_axis_1e-16_ohm_m2": 31.5, "spin_polarisation_of_current_percent": 40}, "structure": {"cell": {"a": 3.531, "c": 10.567}, "sites": [["V", "1a", 0, 0, 0], ["Cr", "2g", 0, 0, 0.3357], ["Ni", "1c", 0.5, 0.5, 0], ["Ni", "2e", 0, 0.5, 0.5], ["Ni", "2h", 0.5, 0.5, 0.3306], ["Ni", "4i", 0, 0.5, 0.1618]], "relaxed_in": "r²SCAN", "starting_structure": "a calculated one from the Alexandria database"}, "ground_state": {"method": "r²SCAN", "program": "dft", "energy_above_hull_meV_per_atom": 17, "magnetic_order": "ferromagnetic"}, "notes_on_the_results": {"notes": ["The plasma frequency is 3.38 eV in the ab plane and 2.13 along c, with a root mean square of 3.02.", "The resistivity times λ is 13.5 × 10⁻¹⁶ Ω m² in the ab plane and 31.5 along c, with a harmonic mean of 16.7.", "The mean plasma frequency is 2.53 eV for the majority spin and 1.65 eV for the minority spin, which add in squares. In these sums the two spins have 0.57 and 0.03 states per eV and atom, with root-mean-square velocities of 2.17 and 6.10 × 10⁵ m/s. With one relaxation time, the current's spin polarisation is 40%, in favour of the majority spin."]}, "run_times": {"this_property": ["r²SCAN single point with band energies, 18 runs (12 atoms, 784 k-points, spin-polarised): from 12 s (bands at 72 k-points) to 47 s (bands at 320 k-points) on 16 vCPUs (AMD EPYC), summing to 8.7 min.", "BoltzTraP2, band interpolation and Boltzmann transport, 5 runs (12 atoms, 27 bands): from 8 s (164 irreducible k-points) to 61 s (2,464 irreducible k-points) on 4 vCPUs (AMD EPYC), summing to 1.8 min.", "Together these used 2.4 vCPU-hours."]}}